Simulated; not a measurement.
{"formula": "MgTiIrGa", "space_group": "F-43m", "property": "large polarons", "method": {"name": "r²SCAN, by Fröhlich's model and Feynman's solution of it, from the band masses, the Born charges and the vibrations at Γ", "program": "dft", "known_error": "In our tests on six simple semiconductors and halides, the electrons' coupling lay within 20% of the value that follows from measurements in five (listed by Devreese, arXiv:cond-mat/0004497) and was half of it in CuCl (whose measured phonon we took from memory), and holes, edges of d or f bands and compounds of Pb, Bi or Po weren't tested."}, "notes": ["Spin–orbit coupling is left out. Where an edge is made of the levels of Ir, other than s levels, it can change that carrier's mass severalfold, and the other values change with the mass.", "Masses are in electron masses, at the polar phonons' energy from each band edge, and α is the Fröhlich coupling. The model leaves out short-range forces, which can trap a carrier whatever its α.", "Here k is in the reciprocal vectors of the cell that is given.", "The remaining notes are on the crystal's structure and ground state.", "In an intermetallic compound, boride, carbide or silicide of a transition metal, the gap in r²SCAN can be too wide as well as too narrow."], "caution": "Some of these results are doubtful; see the notes after them.", "structure": {"cell": {"a": 6.202}, "sites": [["Mg", "4a", 0, 0, 0], ["Ti", "4c", 0.25, 0.25, 0.25], ["Ir", "4b", 0.5, 0.5, 0.5], ["Ga", "4d", 0.75, 0.75, 0.75]], "relaxed_in": "r²SCAN", "starting_structure": "a calculated one from the Open Quantum Materials Database"}, "values": {"electron_frohlich_coupling": null, "electron_polaron_binding_meV": null, "electron_polaron_mass_m_e": null, "hole_frohlich_coupling": 0.468, "hole_polaron_binding_meV": 13, "hole_polaron_mass_m_e": 0.91, "mean_longitudinal_polar_phonon_meV": 27}, "ground_state": {"method": "r²SCAN", "program": "dft", "energy_above_hull_meV_per_atom": 18, "magnetic_order": "none"}, "notes_on_the_results": {"notes": ["ε∞ is 19.38 and ε₀ is 35.5, and 1/ε∞ − 1/ε₀, as a mean over directions, is 0.0235. The longitudinal polar modes that screen most lie between 23 and 30 meV.", "Electrons, at a point near k = (0.62, 0.62, 0): the conductivity mass is 1.3, and α uses ⟨√m⟩² = 1.4. Summed over the polar modes, α is 0.62, and with a mean phonon of 27 meV the length √(ħ/2mω) is 10.0 Å. The polaron is bound by 17.1 meV, and its mass is 1.5. By direction and band, the masses run from about 0.93 to 3.0 or more, so one mass stands for them only roughly. None of these numbers for the electrons counts as a value, since in r²SCAN another valley at X, or a flat stretch of the band, lies within 0.05 eV of their edge, and the model leaves that out.", "Holes, at L: the conductivity mass is 0.84, and α uses ⟨√m⟩² = 0.80, over 2 bands. Summed over the polar modes, α is 0.47, and with a mean phonon of 27 meV the length √(ħ/2mω) is 13.2 Å. The polaron is bound by 12.9 meV, and its mass is 0.91. By direction and band, the masses run from about 0.38 to 1.3 or more, so one mass stands for them only roughly.", "With so narrow a calculated gap, ε∞ and a light band's mass can be far off, and the polarons' values with them."]}, "run_times": {"this_property": ["r²SCAN DFPT Γ-point phonons, permittivity and Born charges with their ground state (4 atoms, 7×7×7 k-mesh, further k-points of its own for the field's response): 21 s on 4 vCPUs (AMD EPYC).", "r²SCAN single point with band energies, 4 runs (4 atoms, 6×6×6 k-mesh): from 4 s (bands at 7 k-points) to 8 s (bands at 98 k-points) on 4 vCPUs (AMD EPYC), summing to 22 s.", "Together these used 2.9 vCPU-minutes."]}}